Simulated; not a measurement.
{"series": "Capture at the levels of F_O–La_Hf in monoclinic HfO₂", "what_changes": "the charge", "about": "These values are gathered from the members' own records, and the series may have further members that aren't given here. A pair of members is compared in the methods that have both. The methods disagree on it if two put it in opposite orders, each by more than any stated margin, and it's otherwise too close to tell if one is within that margin. Signs are counted likewise. A percentage is null where the mean size is within the margin. Agreement between methods doesn't show that they're right.", "quantities": [{"quantity": "the level above the valence band, in eV", "methods_and_checks": ["DFT, in supercells of 120 to 224 sites, with the screened hybrid HSE06, r²SCAN with 1/ε∞ of exact exchange (DD-r²SCAN), the middle-range hybrid HISS and plain r²SCAN. Each has its own band edges and its own curves, along the line between the two charges' minima. A small v is a vacancy. HSE06's levels passed their lab check, missing 55 measured ones, mostly in Si, Ge and GaN, by 0.13 eV on average (10% of the gap), while HISS's and r²SCAN's failed it. HSE06's differences within a host missed by 0.14 eV, nearly their own mean size, its only three in oxides were about 0.4 eV too shallow, and no gate oxide or silicon nitride was checked."], "members": [{"member": "(+2/+1)", "note": "It lies on site 2 of O's 2 kinds (3 Hf at a mean 2.08 Å in the crystal). Its own record has further notes. The search for starts, in HSE06 or r²SCAN, met a state well under its own lowest F_O–La_Hf(+2), at this charge or another, in which the host had rearranged further or another defect had formed. That state wasn't taken as a start.", "HSE06": 0.25, "DD-r²SCAN": 0.74, "HISS": 0.76}, {"member": "(+1/0)", "note": "It lies on site 2 of O's 2 kinds (3 Hf at a mean 2.08 Å in the crystal). Its own record has further notes. It's outside the gap in r²SCAN.", "HSE06": 0.56, "HISS": 0.97, "r²SCAN": -0.04}, {"member": "(0/-1)", "note": "It lies on site 2 of O's 2 kinds (3 Hf at a mean 2.08 Å in the crystal). -1 is never the stable charge. Its own record has further notes. It's outside the gap in r²SCAN.", "HSE06": 5.63, "DD-r²SCAN": 6.13, "HISS": 6.38, "r²SCAN": 4.76}]}, {"quantity": "the mean of the two charges' relaxation energies, in eV", "methods_and_checks": ["DFT, in supercells of 120 to 224 sites, with the screened hybrid HSE06, r²SCAN with 1/ε∞ of exact exchange (DD-r²SCAN), the middle-range hybrid HISS and plain r²SCAN. Each has its own band edges and its own curves, along the line between the two charges' minima. A small v is a vacancy. These missed their lab check: 20 in HSE06, mostly in GaN, were too large by 0.17 eV on average (53% of their mean), as an offset and not a factor, though changes within a host were good to 28%."], "members": [{"member": "(+2/+1)", "note": "It lies on site 2 of O's 2 kinds (3 Hf at a mean 2.08 Å in the crystal). Its own record has further notes. HSE06's, DD-r²SCAN's and HISS's rest on an extended curve.", "HSE06": 1.17, "DD-r²SCAN": 1.26, "HISS": 1.42}, {"member": "(+1/0)", "note": "It lies on site 2 of O's 2 kinds (3 Hf at a mean 2.08 Å in the crystal). Its own record has further notes. HSE06's, DD-r²SCAN's and r²SCAN's rest on an extended curve.", "HSE06": 1.31, "DD-r²SCAN": 1.41, "HISS": 1.5}, {"member": "(0/-1)", "note": "It lies on site 2 of O's 2 kinds (3 Hf at a mean 2.08 Å in the crystal). -1 is never the stable charge. Its own record has further notes. HSE06's, DD-r²SCAN's, HISS's and r²SCAN's rest on an extended curve.", "DD-r²SCAN": 1.04, "HISS": 1.07}]}, {"quantity": "the classical barrier to capturing an electron, in eV, where the level is in the gap and the curves give one under 2.5", "methods_and_checks": ["DFT, in supercells of 120 to 224 sites, with the screened hybrid HSE06, r²SCAN with 1/ε∞ of exact exchange (DD-r²SCAN), the middle-range hybrid HISS and plain r²SCAN. Each has its own band edges and its own curves, along the line between the two charges' minima. A small v is a vacancy. These missed their lab check: half of 16 in HSE06 were 0.12 to 2.3 eV where the measured activation energy is under 0.09, so a high one doesn't show that the real capture is slow."], "members": [{"member": "(+2/+1)", "note": "It lies on site 2 of O's 2 kinds (3 Hf at a mean 2.08 Å in the crystal). Its own record has further notes. HSE06's is over 2.5."}, {"member": "(+1/0)", "note": "It lies on site 2 of O's 2 kinds (3 Hf at a mean 2.08 Å in the crystal). Its own record has further notes."}, {"member": "(0/-1)", "note": "It lies on site 2 of O's 2 kinds (3 Hf at a mean 2.08 Å in the crystal). -1 is never the stable charge. Its own record has further notes. HSE06's, DD-r²SCAN's and HISS's rest on an extended curve.", "DD-r²SCAN": 0.07}]}, {"quantity": "the classical barrier to capturing a hole, in eV, where the level is in the gap and the curves give one under 2.5", "methods_and_checks": ["DFT, in supercells of 120 to 224 sites, with the screened hybrid HSE06, r²SCAN with 1/ε∞ of exact exchange (DD-r²SCAN), the middle-range hybrid HISS and plain r²SCAN. Each has its own band edges and its own curves, along the line between the two charges' minima. A small v is a vacancy. These missed their lab check: half of 16 in HSE06 were 0.12 to 2.3 eV where the measured activation energy is under 0.09, so a high one doesn't show that the real capture is slow."], "members": [{"member": "(+2/+1)", "note": "It lies on site 2 of O's 2 kinds (3 Hf at a mean 2.08 Å in the crystal). Its own record has further notes. HSE06's, DD-r²SCAN's and HISS's rest on an extended curve.", "DD-r²SCAN": 0.04, "HISS": 0.07}, {"member": "(+1/0)", "note": "It lies on site 2 of O's 2 kinds (3 Hf at a mean 2.08 Å in the crystal). Its own record has further notes. HSE06's and DD-r²SCAN's rest on an extended curve.", "HSE06": 0.08, "DD-r²SCAN": 0.01, "HISS": 0.03}, {"member": "(0/-1)", "note": "It lies on site 2 of O's 2 kinds (3 Hf at a mean 2.08 Å in the crystal). -1 is never the stable charge. Its own record has further notes. HSE06's is over 2.5."}]}]}